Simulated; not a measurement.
{"formula": "Ca7In3N2", "space_group": "Cmmm", "property": "Bader charges", "method": {"name": "r²SCAN, with Bader's analysis of the density", "program": "our DFT code", "known_error": "In our tests on over 100 crystals, our DFT code's and VASP's mean charges of an element differed by 0.01 e in the median, and by about 0.3 e at most, in perchlorates, where our DFT code's match a calculation with all the electrons."}, "notes": ["Sites are numbered by element in the order of the structure's list, and are given only where an element's atoms differ by 0.05 e or more.", "A Bader charge is not an oxidation state: in a salt it's usually smaller, and in an alloy it also counts how the atoms share the space.", "Our own script averages the atoms' charges, and gives any maximum of the density on a bond between two like atoms of a non-metal or metalloid to those atoms.", "Electrons between the atoms, as in an electride, count as an atom's unless the density has a maximum there."], "values": {"mean_charges_e": {"Ca": 1.34, "In": -1.74, "N": -2.07}, "charges_of_unlike_sites_e": {"In1": -2.22, "In2": -1.5}, "mean_basin_volumes_Å3": {"Ca": 15.3, "In": 48.7, "N": 20.9}}, "structure": {"cell": {"a": 4.895, "b": 24.673, "c": 4.884}, "sites": [["Ca", "2a", 0, 0, 0], ["Ca", "4i", 0, 0.1964, 0], ["Ca", "4i", 0, 0.3991, 0], ["Ca", "4j", 0, 0.0996, 0.5], ["In", "2c", 0.5, 0, 0.5], ["In", "4j", 0, 0.2895, 0.5], ["N", "4i", 0, 0.1026, 0]], "relaxed_in": "r²SCAN", "starting_structure": "a calculated one, made by putting other elements into a structure from the Materials Project or the Crystallography Open Database and relaxing it with the learned potential PET-OMat"}, "ground_state": {"method": "r²SCAN", "program": "our DFT code", "energy_above_hull_meV_per_atom": 19, "magnetic_order": "none"}, "run_times": {"this_property": ["Our DFT code, r²SCAN single point with Bader charges (12 atoms, 280 k-points): 33 s on 4 vCPUs (AMD EPYC)."]}}